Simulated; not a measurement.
{"formula": "Cd2Si2As3P", "space_group": "C2", "property": "dielectric response", "method": {"name": "r²SCAN perturbation theory, at 0 K", "program": "dft", "known_error": "In our tests against measurements, in r²SCAN, electronic permittivities of main-group and closed-shell compounds were typically 4% too high (65 crystals), and static ones under 20 were 4% off (85, mostly measured at room temperature)."}, "notes": ["In our tests on crystals that have gaps under 1.5 eV and no Pb or Bi, the electronic permittivity was up to 40% off.", "The indices and the reflectance, at normal incidence, hold well below the gap and above the vibrations, and the polarisability is by Clausius and Mossotti's relation. A single permittivity is a mean over directions, and the single index and the reflectance follow from the mean electronic permittivity. The principal indices are listed lowest first, and the birefringence is their spread.", "Tensors have x along a and y in the plane of a and b, and a Born tensor is that of the atom at its site's listed position, with a row for each direction of the field. An element's sites are numbered in the structure's order.", "The listed frequencies are harmonic, at Γ and transverse, with each degenerate set given once. Stability away from Γ wasn't calculated.", "The static permittivity is for a cell that keeps its shape, so it leaves out any part from a piezoelectric strain.", "The remaining notes are on the crystal's structure and ground state.", "The gap in r²SCAN is typically 20 to 30% too narrow, by our tests."], "structure": {"cell": {"a": 12.241, "b": 5.881, "c": 5.842, "beta": 117.92}, "sites": [["Cd", "4c", 0.1211, 0, 0.8629], ["Si", "4c", 0.123, 0.5133, 0.3782], ["As", "2a", 0, 0.3008, 0], ["As", "4c", 0.2497, 0.7608, 0.2889], ["P", "2b", 0, 0.7117, 0.5]], "relaxed_in": "r²SCAN", "starting_structure": "a calculated one from the Open Quantum Materials Database"}, "values": {"static_permittivity": 13.4, "electronic_permittivity": 10.9, "ionic_permittivity": 2.5, "refractive_index": 3.3, "principal_refractive_indices": [3.283, 3.314, 3.315], "birefringence": 0.031, "reflectance_below_the_gap": 0.287, "electronic_polarisability_Å3_per_formula_unit": 34.1, "static_permittivity_tensor": [[13.1, 0, -0.2], [0, 13.6, 0], [-0.2, 0, 13.5]], "electronic_permittivity_tensor": [[10.8, 0, 0], [0, 11.0, 0], [0, 0, 11.0]], "born_charges_e": [{"site": "Cd", "mean": 2.13, "tensor": [[1.89, -0.03, -0.22], [-0.03, 2.31, -0.04], [-0.22, -0.03, 2.19]]}, {"site": "Si", "mean": 2.1, "tensor": [[2.14, -0.1, 0.1], [0.02, 2.06, -0.13], [0.06, 0.19, 2.11]]}, {"site": "As1", "mean": -2.01, "tensor": [[-1.67, 0, 0.11], [0, -2.1, 0], [-0.05, 0, -2.25]]}, {"site": "As2", "mean": -2.02, "tensor": [[-1.89, -0.11, -0.03], [-0.21, -2.1, -0.14], [0.03, -0.07, -2.06]]}, {"site": "P", "mean": -2.42, "tensor": [[-2.6, 0, 0.2], [0, -2.44, 0], [0.33, 0, -2.21]]}], "infrared_active_frequencies_cm-1": [55, 56, 79, 88, 119, 129, 184, 186, 187, 197, 199, 206, 258, 271, 278, 369, 376, 384, 387, 426, 452], "permittivity_that_each_adds": [0.04, 0.03, 0.01, 0.13, 0.23, 0.32, 0.17, 0.16, 0.01, 0.11, 0.2, 0.0, 0.02, 0.01, 0.14, 0.18, 0.02, 0.18, 0.12, 0.19, 0.24], "other_optical_frequencies_cm-1": [], "highest_polar_longitudinal_frequency_cm-1": 467}, "ground_state": {"method": "r²SCAN", "program": "dft", "energy_above_hull_meV_per_atom": 3, "magnetic_order": "none"}, "notes_on_the_results": {"notes": ["Of the 2.50 that the ions add to the mean permittivity, 0.32 comes from the vibration at 129 cm⁻¹ (kinetic energy 38% Cd, 30% As, 20% Si and 11% P), 0.24 from that at 452 cm⁻¹ (50% P and 49% Si) and 0.23 from that at 119 cm⁻¹ (51% As, 34% Cd and 16% Si). The lowest vibration that adds 0.1 or more is at 88 cm⁻¹ (43% Cd, 35% As and 19% Si), and adds 0.13. The polar vibrations' mean frequency, weighted by what each adds and taken over inverse squares, is 176 cm⁻¹. That leaves out those under 88 cm⁻¹, which together add only 0.09.", "The lowest optical vibration's kinetic energy is 68% Cd and 28% As, and the highest one's 50% P and 49% Si."]}, "run_times": {"this_property": ["r²SCAN DFPT Γ-point phonons, permittivity and Born charges with their ground state (8 atoms, 135 k-points, 320-point k-mesh for the field's response in a reduced basis): 6.2 min on 16 vCPUs (AMD EPYC)."]}}